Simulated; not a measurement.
{"formula": "Sc2Ni3B6", "space_group": "Cmmm", "property": "plasma frequency and Fermi velocity", "method": {"name": "r²SCAN", "program": "The DFT code and BoltzTraP2 26.3.1", "known_error": "In our tests on 28 metals, its plasma frequencies missed the measured ones by 13% in the median and were mostly too high, most of all in the magnets Fe and FeSn, at 1.7 and 2.6 times the measured."}, "notes": ["BoltzTraP2 interpolated the bands from 803 irreducible k-points. The sums over the Fermi surface are at 300 K, without spin–orbit coupling. The plasma frequency is Drude's, unscreened. All electrons are taken to have one mean free path λ, which isn't calculated. Correlations that make electrons heavier are left out."], "values": {"plasma_frequency_eV": 3.57, "rms_fermi_velocity_1e5_m_per_s": 3.36, "resistivity_times_mean_free_path_1e-16_ohm_m2": 14.7, "lowest_plasma_frequency_eV": 2.86, "highest_plasma_frequency_eV": 3.94, "resistivity_times_mean_free_path_along_best_axis_1e-16_ohm_m2": 11.2, "resistivity_times_mean_free_path_along_worst_axis_1e-16_ohm_m2": 20.9}, "structure": {"cell": {"a": 7.477, "b": 8.464, "c": 3.331}, "sites": [["Sc", "4i", 0, 0.222, 0], ["Ni", "2c", 0.5, 0, 0.5], ["Ni", "4g", 0.2734, 0, 0], ["B", "4h", 0.1117, 0, 0.5], ["B", "8q", 0.2317, 0.3482, 0.5]], "relaxed_in": "r²SCAN", "starting_structure": "a calculated one, made by putting other elements into a structure from the Materials Project or the Crystallography Open Database and relaxing it with the learned potential PET-OMat"}, "ground_state": {"method": "r²SCAN", "program": "dft", "energy_above_hull_meV_per_atom": 10, "magnetic_order": "none"}, "notes_on_the_results": {"notes": ["The plasma frequency is 3.94 eV along b, 3.80 along c and 2.86 along a, with a root mean square of 3.57. On their own k-mesh, these sums have 0.41 states per eV and atom at the Fermi level.", "The resistivity times λ is 11.2 × 10⁻¹⁶ Ω m² along b, 15.0 along c and 20.9 along a, with a harmonic mean of 14.7."]}, "run_times": {"this_property": ["r²SCAN single point with band energies, 5 runs (11 atoms, 432 k-points): from 7 s (bands at 126 k-points) to 14 s (bands at 803 k-points) on 16 vCPUs (AMD EPYC), summing to 49 s.", "BoltzTraP2, band interpolation and Boltzmann transport, 3 runs (11 atoms, 5 bands): from 3 s (126 irreducible k-points) to 8 s (803 irreducible k-points) on 4 vCPUs (AMD EPYC), summing to 15 s.", "Together these used 14 vCPU-minutes."]}}